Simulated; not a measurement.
{"formula": "MnPtSn", "space_group": "F-43m", "property": "relaxed structure and ground state", "method": {"name": "PBE", "program": "dft", "in_general": "The crystal is relaxed with density functional theory in a plane-wave PAW code, using PBE, a GGA functional, with spin. DFT starts from a learned potential's guess (PET-MAD or PET-OMat) where that lies near the starting structure, and from the starting structure too where the guess goes far. A few collinear magnetic orders are tried wherever a moment survives, and the relaxation keeps the starting symmetry unless such an order lowers it. All this is at 0 K, for perfectly ordered crystals, without zero-point energy, spin–orbit coupling, a Hubbard U or long-range dispersion forces."}, "values": {"volume_Å3_per_atom": 20.02, "density_g_per_cm3": 10.19, "formation_energy_eV_per_atom": -0.304, "band_gap_eV": 0.0, "magnetic_order": "ferromagnetic", "net_spin_moment_μB_per_formula_unit": 3.68, "largest_atomic_spin_moment_μB": 3.75}, "structure": {"cell": {"a": 6.217}, "sites": [["Mn", "4a", 0, 0, 0], ["Pt", "4c", 0.25, 0.25, 0.25], ["Sn", "4b", 0.5, 0.5, 0.5]], "relaxed_in": "PBE", "starting_structure": "a measured one from the Crystallography Open Database", "before_relaxation": {"space_group": "F-43m", "cell": {"a": 6.263}, "sites": [["Mn", "4a", 0, 0, 0], ["Pt", "4c", 0.25, 0.25, 0.25], ["Sn", "4b", 0.5, 0.5, 0.5]]}}, "measured": ["Measured at an unlisted temperature: a = 6.263 Å (Masumoto and Watanabe, Transactions of the Japan Institute of Metals, 1973; COD 1522488). The relaxed volume is 2.2% smaller."], "notes_on_the_results": {"notes": ["Relaxed MnPtSn: space group F-43m, 3 atoms in the primitive cell, 20.02 Å³ per atom, 10.19 g/cm³", "Neighbours: Mn has 4 Pt at 2.69 Å and 6 Sn at 3.11 Å. Pt has 4 Mn at 2.69 Å and 4 Sn at 2.69 Å. Sn has 4 Pt at 2.69 Å and 6 Mn at 3.11 Å.", "Formation energy: −0.304 eV per atom, from α-Mn (space group I-43m, taken as ferrimagnetic, unlike the real metal), fcc Pt (space group Fm-3m) and grey Sn (space group Fd-3m).", "Magnetism: ferromagnetic, with a net moment of 3.68 μB per formula unit (μ₀M = 0.714 T). The moments within atomic spheres, whose radii are about 0.4 of each atom's shortest bond and so grow with it, are Mn 3.75, Pt 0.04, Sn −0.09 μB.", "This is the lowest state found from five collinear starts. On the structure relaxed from parallel spins, rougher runs with fewer k-points give the states these energies in meV per Mn, by the share of Mn–Mn pairs that are opposed: parallel, 0; 1/4 at 4.40 Å and half at 6.22 Å, +18.4; half at 4.40 Å and all at 6.22 Å, +58; 2/3 at 4.40 Å and none at 6.22 Å, +74. With each relaxed and with the full k-points, the best other state of short period lies 54 meV per Mn higher. An order that turns over less often, as with two layers up and two down, or unevenly, as with one spin in four, lies closer to parallel spins, at +23 meV per Mn with the full k-points, but isn't counted as the best other state. The list leaves out further states, from +77 up.", "Band gap (PBE): none, so it is a metal. The density of states at the Fermi level, averaged over about 0.1 eV, is 0.67 per eV per atom. Its spin polarisation is 28%, in favour of the minority spin."]}, "run_times": {"this_calculation": ["PBE single point, 7 runs (spin-polarised): from 5 s (3 atoms, 6×6×6 k-mesh) to 38 s (12 atoms, 128 k-points, light settings) on 4 vCPUs (Intel Xeon), summing to 2.0 min.", "PBE single point (12 atoms, 1,024 k-points, spin-polarised): 20 s on 16 vCPUs (AMD EPYC).", "PBE relaxation, 4 runs (spin-polarised): from 9 s (3 atoms, 9×9×9 k-mesh, 4 steps) to 27 s (3 atoms, 16×16×16 k-mesh, 4 steps) on 4 vCPUs (Intel Xeon), summing to 73 s.", "PBE relaxation (12 atoms, 196 k-points, spin-polarised, 4 steps): 8 s on 16 vCPUs (AMD EPYC).", "PBE single point with band energies (3 atoms, 16×16×16 k-mesh, bands at 132 k-points, spin-polarised): 19 s on 4 vCPUs (Intel Xeon).", "Together these used 21 vCPU-minutes."]}}